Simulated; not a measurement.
{"formula": "BaMnO(BO3)", "space_group": "Pnma", "property": "surface energy and band edges", "of": {"face": "(1 0 0)", "termination": "half a plane of O, with B at 0.26 Å beneath it as cut"}, "method": {"name": "r²SCAN+U (U = 1.7 eV on Mn) on a slab, with HSE06 for the band edges that are marked so", "program": "dft", "known_error": "Magnets with a gap are untested, and on ten faces of other crystals ionisation energies were on average 0.8 eV too low in r²SCAN and 0.4 eV off in HSE06, and up to 1.7 and 1.1 too low. No slab in those tests had a U."}, "notes": ["The slab was started in the crystal's magnetic order, and no other was tried at the face.", "The moments are sizes, for each element's outermost atoms, however deep those lie. Each is within a sphere whose radius is about 0.4 of its atom's shortest bond, so a change in that bond at the face changes the value by that alone.", "The cut leaves half of one plane on each side, and a face that ends in a whole plane can have very different values.", "The cut breaks 10.8 Ba–O (2.57 to 2.79 Å) and 7.2 Mn–O (2.42 Å) bonds per nm², for the two new faces together.", "In the slab's middle, the orbitals that have a U started from the crystal's own filling. Near its faces they went on from a thinner slab's, which had started from that too. The free atoms were slightly shaken. The outer ions' other fillings weren't searched, and one may lie lower.", "The slab is bare and stoichiometric. A learned potential (PET-OMat) chose its cut and starting positions, from which r²SCAN+U relaxed it, with its middle held. A reconstruction may have been missed.", "The remaining notes are on the crystal's structure and ground state.", "In our tests on oxides, the gap in r²SCAN with a U missed measured ones by 0.5 eV on average, and was about as often too wide as too narrow.", "r²SCAN+U can choose the wrong magnetic order, or give one to a crystal that really has none."], "caution": "Some of these results are doubtful; see the notes after them.", "values": {"surface_energy_J_per_m2": 0.61, "ionisation_energy_eV": 5.55, "electron_affinity_eV": 3.58, "ionisation_energy_hse06_eV": 6.39, "electron_affinity_hse06_eV": 2.96, "gap_at_face_eV": 1.98, "tensile_surface_stress_averaged_over_directions_N_per_m": -0.3, "outer_atoms_move_out_from_slab_middle_A": {"O": -0.44}, "moment_within_spheres_of_topmost_atoms_μB": {"Mn": 3.22}, "their_moment_within_spheres_in_the_crystal_μB": {"Mn": 3.29}}, "structure": {"cell": {"a": 6.45, "b": 6.137, "c": 9.028}, "sites": [["Ba", "4c", 0.0111, 0.25, 0.3693], ["Mn", "4a", 0, 0, 0], ["B", "4c", 0.2876, 0.25, 0.7414], ["O", "4c", 0.2477, 0.25, 0.8909], ["O", "4c", 0.406, 0.25, 0.4035], ["O", "8d", 0.1924, 0.5532, 0.1666]], "relaxed_in": "r²SCAN+U (U = 1.7 eV on Mn)", "starting_structure": "a guess, made by putting other elements into another crystal's structure, and relaxing or resizing it with learned potentials", "slab": {"atoms": 84, "thickness_A": 19.4, "surface_cell": {"a": 6.14, "b": 9.03, "gamma": 90.0}}}, "ground_state": {"method": "r²SCAN+U", "program": "dft", "energy_above_hull_meV_per_atom": 0, "magnetic_order": "ferromagnetic", "kind_of_order_is_decided_in_this_method": false}, "notes_on_the_results": {"notes": ["In HSE06 the crystal and the slab may have their open shells in different states, so its band edges are less sure.", "The remaining notes are on the crystal's structure and ground state.", "The magnetic order is undecided, since the lowest states are too close to rank with confidence.", "The gap depends on the order: in r²SCAN+U and on the same k-points, another state, with opposed spins and no net moment, has a gap that is 0.19 eV wider."]}, "run_times": {"this_property": ["The learned potential PET-OMat, first guess at the structure, which DFT may not use (28 atoms): 11 s on 4 vCPUs (AMD EPYC).", "The learned potential PET-OMat, screening and relaxations of candidate slabs, 4 runs: from 78 s (at most 96 atoms, 1 face) to 8.4 min (at most 96 atoms, 9 faces) on 16 vCPUs (AMD EPYC), summing to 20 min.", "r²SCAN+U relaxation in a fixed cell, 9 runs (spin-polarised): from 37 s (28 atoms, 48 k-points, 6 steps) to 4.1 min (84 atoms, 9 k-points, cell with vacuum, 7 steps) on 16 vCPUs, summing to 16 min.", "r²SCAN+U single point, 11 runs (spin-polarised): from 11 s (28 atoms, 48 k-points) to 3.6 min (84 atoms, 8 k-points, cell with vacuum) on 16 vCPUs, summing to 13 min.", "r²SCAN+U single point (28 atoms, 40 k-points, spin-polarised): 54 s on 4 vCPUs (Intel Xeon).", "r²SCAN+U single point with band energies, 3 runs (84 atoms, spin-polarised, cell with vacuum): from 3.1 min (12 k-points, bands at 17 k-points) to 3.5 min (16 k-points, bands at 20 k-points) on 16 vCPUs (AMD EPYC), summing to 9.7 min.", "r²SCAN+U single point with band energies (28 atoms, 24 k-points, bands at 1 k-point, spin-polarised): 38 s on 4 vCPUs (Intel Xeon).", "HSE06 single point (28 atoms, 24 k-points, spin-polarised): 60 s on 16 vCPUs (Intel Xeon).", "HSE06 single point, 3 runs (56 atoms, 4 k-points, spin-polarised, cell with vacuum): 35 to 87 min each on 16 vCPUs, summing to 2.9 h.", "Together these used 63 vCPU-hours.", "These runs were for 3 cuts of its faces together."]}}